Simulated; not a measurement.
{"property": "hyperfine couplings of a paramagnetic defect, as ESR and ENDOR would see them", "host": "bixbyite Y₂O₃", "formula": "Y2O3", "defect": "Hf on a site of Y next to Si on a site of Y", "symbol": "Hf_Y–Si_Y", "charge": 1, "spin_S": "1/2", "lies_on": "site 2 of Y's 2 kinds (6 O at a mean 2.28 Å in the crystal) and site 2 of Y's 2 kinds (6 O at a mean 2.28 Å in the crystal)", "method": "Every coupling is calculated by DFT, and not measured, in the plane-wave PAW program VASP 6.6.1 (a patched build), with the tensors as in Szász, Hornos, Marsman and Gali (Phys. Rev. B 88, 075202). Each is under its method's name: the screened hybrid HSE06; DD-PBE0, an unscreened hybrid with a share of 1/ε∞ = 0.267 of exact exchange (with ε∞ from r²SCAN in our DFT code); the meta-GGA r²SCAN; or the GGA PBEsol. With less exact exchange a trapped carrier tends to spread further. The cell has 160 sites, on r²SCAN's lattice from our DFT code, with the Γ point alone, a cutoff of 400 eV and the PAW files Hf_sv, O, Si_GW and Y_sv. The starting structure and the spin came from an earlier search over sites, shapes and spins, in r²SCAN and HSE06 in our DFT code. HSE06 relaxed it at that spin, aiming at forces under 0.05 eV/Å. Each method was then made self-consistent at that one structure and spin, from HSE06's orbitals. The contact term includes VASP's perturbative term for the core's polarisation at O, which VASP finds with a GGA's potential in every method. It leaves out the frozen core's polarisation at Hf, Si and Y. No quadrupole coupling is given for Hf, as the field gradient there depends too much on the PAW file or on spin–orbit coupling. The calculation is scalar-relativistic, with no spin–orbit coupling, and so has no g shift and no orbital term. It has no vibrations either. Nuclear spins, moments and abundances are from EasySpin's table, after Stone (IAEA INDC(NDS)-0658 and 0650).", "lab_check": "Couplings of a host's own d metal, or of a guest like it, with spin in its d shell are hardly checked, and may be as poor as those of other transition metals. For transition-metal guests' own nuclei, the method missed its check against 28 measured couplings: HSE06's median error in a coupling's size was 39%, with 8 within 30%. DD-PBE0's was 39%, r²SCAN's 51% and PBEsol's 48%. Even the 16 d³ and d⁵ ions of V to Fe, which have little orbital moment, were all too small in size in HSE06, by 30 to 57%. The 5 d⁷ and d⁸ ions of Co, Ni and Cu, whose orbital term is left out, were all too large, by 15 to 216%. For nuclei other than transition-metal guests' own, the method passed its check against 73 measured couplings of 45 centres: HSE06's median error in a coupling's size was 7%, with 65 within 30%. DD-PBE0's was 7%, r²SCAN's 10% and PBEsol's 19%. HSE06's median error in 16 measured quadrupole couplings' sizes was 8%, and 58 of 71 centres had the point group of their source's model. Signs weren't checked, and many of the measured values were read from abstracts or from others' tables. Another 8 measured centres have no finished calculation.", "known_error": "In tests in HSE06 on a few centres, the largest coupling of the atom with the most spin changed by up to 7% in a cell twice as large (5 centres, in SiC, AlN, Si₃N₄ and HfO₂), by up to 3% with a higher cutoff and finer grids (9 centres), and by under 1% when relaxed further (10). In the first two of those tests, weaker couplings changed by up to 11% and 6%. All of those were at the Γ point. For five more centres in smaller cells of InGaZnO₄, In₂O₃ and ZnO, three of them at a mean-value point, the higher cutoff and finer grids changed none by over 4%. In narrower gaps the spin reaches further, and the errors are larger: for Se⁺ in Si, in PBEsol, 512 sites on a mesh changed the nearest Si's coupling by about 20%, and a weaker one by over a factor of two. Each PAW file was tested on a few small radicals or free ions, against all-electron X2C in PySCF in the same functional, with the coupling's operator by our own code. Each isotope below has VASP's error in a for the worst test with s-like spin, and for the worst with pure p or d spin, whose a comes from polarisation alone, where there was such a test. Those errors are percentages of the all-electron HSE06 value, and a positive one lies on the side away from zero. With p or d spin, much of r²SCAN's and PBEsol's difference from HSE06 in a is this error in the core's treatment, so b and the atoms' spins compare the functionals more fairly. The field gradients weren't tested in that way. Quadrupole couplings of B, Zn, Ga, Ge and In may be somewhat off. Searching 61 defects again, with three times the random moves, found a lower state at 7 of their 183 stable charges (4%).", "definitions": "Couplings are for H = S·A·I, with the state's whole spin S, and include the sign of the isotope's magnetic moment. The isotropic part a is the contact term. The axial part b is half of the dipolar principal value of largest size, so an axial tensor has a + 2b along its axis and a − b across it. At g = 2, 28.0 MHz splits a line by 1 mT. Vzz is the electric field gradient's principal value of largest size, and η is |Vxx − Vyy|/|Vzz|. In the methods other than HSE06, b and Vzz are from the principal values whose axes lie nearest to HSE06's. An atom's spin is the net spin, in electrons, of all the space that is nearer to it than to any other atom, so a vacancy's is shared among its neighbours. The parts by angular momentum are those within its PAW sphere, which misses much of a diffuse orbital and can take in some of a neighbour's. Places are in Å from the defect's middle. They and the axes are in the Cartesian frame of the primitive cell below. A small v is a vacancy.", "notes": ["In the search this charge was never the lowest, at any Fermi level in the gap, so it would be seen only out of equilibrium, as after light or irradiation.", "Spin lies in the d shell of Y. Except in high-spin d⁵ and octahedral d³, the missing orbital term can change its couplings by up to a factor of three, or even their sign."], "structure_in_HSE06": {"in_words": "One Si lies 0.36 Å from a 6-fold site of Y, with 4 O at 1.66 to 1.71 Å. One Hf lies on a 6-fold site of Y, with 6 O at 1.99 to 2.39 Å. Those two atoms are 3.51 Å apart.", "atoms_as_element_x_y_z_spin": ["Si 0.04 1.17 -1.31 0.01", "Hf -0.04 -1.17 1.31 0.00", "O -0.81 0.17 -2.32 0.05", "O 1.11 2.07 -2.26 0.00", "O -0.82 2.17 -0.26 0.00", "O 1.04 0.24 -0.29 0.00", "O -1.63 -0.70 0.21 0.00", "O -1.00 -2.68 2.28 0.00", "O 1.10 -2.60 0.29 0.00", "O 1.53 -0.41 2.51 0.00", "O -1.17 0.08 2.71 0.00", "O -1.76 2.90 -2.94 0.00", "Y -2.54 1.17 -4.07 0.23", "Y 0.01 -1.79 -4.11 0.22"]}, "spin_on_all_atoms_by_element": {"HSE06": {"Hf": 0.0, "O": 0.38, "Si": 0.01, "Y": 0.62}, "DD-PBE0": {"Hf": 0.0, "O": 0.38, "Si": 0.01, "Y": 0.62}, "r²SCAN": {"Hf": 0.0, "O": 0.38, "Si": 0.01, "Y": 0.62}, "PBEsol": {"Hf": 0.0, "O": 0.39, "Si": 0.01, "Y": 0.6}}, "isotopes": {"²⁹Si": {"I": "1/2", "γ/2π_MHz/T": -8.465, "natural_abundance_percent": 4.6832, "tests_on_radicals": {"with s-like spin": {"all_electron_a_in_HSE06_MHz": -416, "VASP's_error_percent": {"HSE06": 1, "r²SCAN": -5, "PBEsol": 2}}, "with pure p spin": {"all_electron_a_in_HSE06_MHz": -145, "VASP's_error_percent": {"HSE06": 3, "r²SCAN": -15, "PBEsol": 8}}, "VASP's_error_in_b_in_HSE06_percent": -1}}, "¹⁷⁷Hf": {"I": "7/2", "γ/2π_MHz/T": 1.728, "Q_barn": 3.37, "natural_abundance_percent": 18.6, "tests_on_radicals": {"with pure d spin": "none", "with s-like spin": {"all_electron_a_in_HSE06_MHz": 511, "VASP's_error_percent": {"HSE06": 10, "r²SCAN": 10, "PBEsol": 12}}, "VASP's_error_in_b_in_HSE06_percent": -7}}, "⁸⁹Y": {"I": "1/2", "γ/2π_MHz/T": -2.095, "natural_abundance_percent": 100.0, "tests_on_radicals": {"with pure d spin": "none", "with s-like spin": {"all_electron_a_in_HSE06_MHz": -782, "VASP's_error_percent": {"HSE06": 3, "r²SCAN": 4, "PBEsol": 3}}, "VASP's_error_in_b_in_HSE06_percent": 8}}, "¹⁷O": {"I": "5/2", "γ/2π_MHz/T": -5.774, "Q_barn": -0.0256, "natural_abundance_percent": 0.038, "tests_on_radicals": {"with s-like spin": {"all_electron_a_in_HSE06_MHz": -275, "VASP's_error_percent": {"HSE06": 3, "r²SCAN": 15, "PBEsol": 6}}, "with pure p spin": {"all_electron_a_in_HSE06_MHz": -58.8, "VASP's_error_percent": {"HSE06": 5, "r²SCAN": 69, "PBEsol": 19}}, "VASP's_error_in_b_in_HSE06_percent": 2}}}, "about_the_shells": "No symmetry was imposed on the runs. The approximate point group has those of the crystal's operations that keep the nearby atoms within 0.07 Å (0.2 Å in a flexible network, if its bonds match), and the main spins and their couplings within 15%, in HSE06 or on a mesh if one was run. Spins and tensors are averaged over it, since the supercell and its k-point often have less symmetry than the defect. Where they split like nuclei by more than that, the group found is too low. A shell is the nuclei of one element that lie about as far from the defect's middle and whose principal values match within about 5% of the largest, by symmetry or by chance. Its values are their mean, and its place, neighbours and axis are those of one of them. Only the defect's own atoms, those with the most spin and the most strongly coupled are given, and none that lies nearly as close to the defect's image in the next cell. The values are for one frozen structure, whose spin can be gathered on fewer atoms than ESR finds. A real centre that hops or tunnels between like distortions shows their average, and one on another of the host's sites may differ.", "approximate_point_group": "C1", "shells": [{"nucleus": "²⁹Si", "count": 1, "role": "the defect's own", "place_Å": "0.04 1.17 -1.31", "from_the_nearest_atom_with_the_most_spin_Å": 3.78, "neighbours": "4 O at 1.66 to 1.71 Å", "spin_on_each_atom": {"HSE06": 0.005, "DD-PBE0": 0.005, "r²SCAN": 0.005, "PBEsol": 0.006}, "spin_in_its_sphere_in_HSE06": {"s": 0.002, "p": 0.002}, "isotropic_a_MHz": {"HSE06": -23.2, "DD-PBE0": -22.7, "r²SCAN": -24.6, "PBEsol": -30.3}, "axial_b_MHz": {"HSE06": -0.76, "DD-PBE0": -0.77, "r²SCAN": -0.77, "PBEsol": -0.64}, "principal_values_in_HSE06_MHz": [-24.8, -22.6, -22.4], "axis_of_b_in_HSE06": "0.67 0.66 0.33"}, {"nucleus": "¹⁷⁷Hf", "count": 1, "role": "the defect's own", "place_Å": "-0.04 -1.17 1.31", "from_the_nearest_atom_with_the_most_spin_Å": 6.38, "neighbours": "6 O at 1.99 to 2.39 Å", "spin_on_each_atom": {"HSE06": 0.0, "DD-PBE0": 0.0, "r²SCAN": 0.0, "PBEsol": 0.0}, "isotropic_a_MHz": {"HSE06": 0.89, "DD-PBE0": 0.79, "r²SCAN": 1.19, "PBEsol": 3.33}, "axial_b_MHz": {"HSE06": 0.01, "DD-PBE0": 0.01, "r²SCAN": 0.01, "PBEsol": 0.01}, "principal_values_in_HSE06_MHz": [0.92, 0.88, 0.87]}, {"nucleus": "⁸⁹Y", "count": 1, "role": "the one with the most spin in HSE06", "place_Å": "-2.54 1.17 -4.07", "neighbours": "6 O at 2.21 to 2.66 Å", "spin_on_each_atom": {"HSE06": 0.233, "DD-PBE0": 0.233, "r²SCAN": 0.232, "PBEsol": 0.209}, "spin_in_its_sphere_in_HSE06": {"s": 0.018, "p": 0.035, "d": 0.099, "f": 0.002}, "isotropic_a_MHz": {"HSE06": -80.2, "DD-PBE0": -80.5, "r²SCAN": -82.0, "PBEsol": -80.5}, "axial_b_MHz": {"HSE06": -4.23, "DD-PBE0": -4.33, "r²SCAN": -4.48, "PBEsol": -3.66}, "principal_values_in_HSE06_MHz": [-88.7, -76.5, -75.4], "axis_of_b_in_HSE06": "-0.58 0.79 0.21"}, {"nucleus": "⁸⁹Y", "count": 1, "place_Å": "0.01 -1.79 -4.11", "from_the_nearest_atom_with_the_most_spin_Å": 3.91, "neighbours": "6 O at 2.21 to 2.77 Å", "spin_on_each_atom": {"HSE06": 0.219, "DD-PBE0": 0.219, "r²SCAN": 0.215, "PBEsol": 0.193}, "spin_in_its_sphere_in_HSE06": {"s": 0.015, "p": 0.04, "d": 0.089, "f": 0.003}, "isotropic_a_MHz": {"HSE06": -70.3, "DD-PBE0": -70.7, "r²SCAN": -69.6, "PBEsol": -68.9}, "axial_b_MHz": {"HSE06": -5.15, "DD-PBE0": -5.24, "r²SCAN": -5.47, "PBEsol": -4.5}, "principal_values_in_HSE06_MHz": [-80.6, -66.0, -64.2], "axis_of_b_in_HSE06": "0.73 -0.62 0.29"}, {"nucleus": "¹⁷O", "count": 1, "place_Å": "-0.81 0.17 -2.32", "from_the_nearest_atom_with_the_most_spin_Å": 2.66, "neighbours": "1 Si at 1.66 Å and 3 Y at 2.48 to 2.77 Å", "spin_on_each_atom": {"HSE06": 0.052, "DD-PBE0": 0.053, "r²SCAN": 0.05, "PBEsol": 0.046}, "spin_in_its_sphere_in_HSE06": {"s": 0.004, "p": 0.008}, "isotropic_a_MHz": {"HSE06": -36.2, "DD-PBE0": -36.7, "r²SCAN": -37.2, "PBEsol": -35.3}, "core's_part_of_a_in_HSE06_MHz": 0.68, "axial_b_MHz": {"HSE06": -1.9, "DD-PBE0": -1.96, "r²SCAN": -2.08, "PBEsol": -1.4}, "principal_values_in_HSE06_MHz": [-40.0, -34.5, -34.0], "axis_of_b_in_HSE06": "0.14 0.06 0.99", "quadrupole_coupling_eQVzz/h_MHz": {"HSE06": -4.09, "DD-PBE0": -4.1, "r²SCAN": -3.9, "PBEsol": -3.8}, "η_in_HSE06": 0.35}, {"nucleus": "¹⁷O", "count": 1, "place_Å": "-1.59 -2.75 -5.45", "from_the_nearest_atom_with_the_most_spin_Å": 4.27, "neighbours": "4 Y at 2.23 to 2.29 Å", "spin_on_each_atom": {"HSE06": 0.067, "DD-PBE0": 0.067, "r²SCAN": 0.065, "PBEsol": 0.059}, "spin_in_its_sphere_in_HSE06": {"s": 0.002, "p": 0.013}, "isotropic_a_MHz": {"HSE06": -17.5, "DD-PBE0": -17.9, "r²SCAN": -19.2, "PBEsol": -15.7}, "core's_part_of_a_in_HSE06_MHz": 2.06, "axial_b_MHz": {"HSE06": -3.48, "DD-PBE0": -3.57, "r²SCAN": -3.78, "PBEsol": -2.9}, "principal_values_in_HSE06_MHz": [-24.5, -14.4, -13.6], "axis_of_b_in_HSE06": "-0.11 0.99 0.10", "quadrupole_coupling_eQVzz/h_MHz": {"HSE06": -1.05, "DD-PBE0": -1.06, "r²SCAN": -1.11, "PBEsol": -1.02}, "η_in_HSE06": 0.22}, {"nucleus": "¹⁷O", "count": 1, "place_Å": "-3.75 -0.33 -5.46", "from_the_nearest_atom_with_the_most_spin_Å": 2.37, "neighbours": "4 Y at 2.21 to 2.37 Å", "spin_on_each_atom": {"HSE06": 0.061, "DD-PBE0": 0.061, "r²SCAN": 0.059, "PBEsol": 0.053}, "spin_in_its_sphere_in_HSE06": {"s": 0.002, "p": 0.013}, "isotropic_a_MHz": {"HSE06": -17.4, "DD-PBE0": -17.8, "r²SCAN": -19.0, "PBEsol": -15.9}, "core's_part_of_a_in_HSE06_MHz": 1.98, "axial_b_MHz": {"HSE06": -3.12, "DD-PBE0": -3.2, "r²SCAN": -3.43, "PBEsol": -2.49}, "principal_values_in_HSE06_MHz": [-23.7, -14.5, -14.1], "axis_of_b_in_HSE06": "0.94 -0.27 0.21", "quadrupole_coupling_eQVzz/h_MHz": {"HSE06": -0.9, "DD-PBE0": -0.92, "r²SCAN": -0.97, "PBEsol": -0.85}, "η_in_HSE06": 0.49}, {"nucleus": "¹⁷O", "count": 1, "place_Å": "1.26 -0.24 -5.07", "from_the_nearest_atom_with_the_most_spin_Å": 4.18, "neighbours": "4 Y at 2.21 to 2.30 Å", "spin_on_each_atom": {"HSE06": 0.057, "DD-PBE0": 0.058, "r²SCAN": 0.056, "PBEsol": 0.05}, "spin_in_its_sphere_in_HSE06": {"s": 0.002, "p": 0.009}, "isotropic_a_MHz": {"HSE06": -13.7, "DD-PBE0": -14.1, "r²SCAN": -15.4, "PBEsol": -12.4}, "core's_part_of_a_in_HSE06_MHz": 1.42, "axial_b_MHz": {"HSE06": -2.45, "DD-PBE0": -2.53, "r²SCAN": -2.8, "PBEsol": -1.91}, "principal_values_in_HSE06_MHz": [-18.6, -11.5, -11.1], "axis_of_b_in_HSE06": "0.99 -0.06 0.12", "quadrupole_coupling_eQVzz/h_MHz": {"HSE06": 0.83, "DD-PBE0": 0.84, "r²SCAN": 0.92, "PBEsol": 0.87}, "η_in_HSE06": 0.85}], "agreement_between_methods": {"about": "Each is against HSE06. The overlap is 1 − Σ|s − s′|/Σ(|s| + |s′|) over all atoms, and is 1 where their spins are the same. The counts and the mean are over the shells above that have a principal value of 5 MHz or more in HSE06, and the mean is of the changes' sizes, in the principal value whose axis lies nearest to that of HSE06's largest. DD-PBE0 has nearly HSE06's share of exact exchange in this host, so their agreement is little test.", "DD-PBE0": {"overlap_of_the_atoms'_spins": 1.0, "shells_with_the_same_sign_of_a": "7 of 7", "same_strongest_shell": true, "mean_change_in_the_largest_principal_value_percent": 2}, "r²SCAN": {"overlap_of_the_atoms'_spins": 0.98, "shells_with_the_same_sign_of_a": "7 of 7", "same_strongest_shell": true, "mean_change_in_the_largest_principal_value_percent": 6}, "PBEsol": {"overlap_of_the_atoms'_spins": 0.91, "shells_with_the_same_sign_of_a": "7 of 7", "same_strongest_shell": true, "mean_change_in_the_largest_principal_value_percent": 10}}, "host_crystal": {"space_group": "Ia-3", "primitive_cell_Å": ["5.3045 5.3045 5.3045", "5.3045 -5.3045 -5.3045", "-5.3045 5.3045 -5.3045"], "supercell_matrix": [[-1, 1, 0], [0, -1, 1], [1, 2, 1]], "nearest_image_Å": 15}, "run_times": ["a rough start in PBEsol or PBEsol+U, an HSE06 relaxation, and the couplings in HSE06 and then in the three other methods, in VASP (160 atoms): 5,612 s on 32 vCPUs (Intel Xeon)."]}